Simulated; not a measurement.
{"formula": "Zn2SiSe4", "space_group": "I-42m", "property": "Seebeck coefficient against doping and temperature", "of": {"carriers": "electrons"}, "method": {"name": "Boltzmann equation at a constant relaxation time, on HSE06's bands with spin–orbit coupling, as our own script fitted them to its levels and r²SCAN's", "program": "The DFT code and BoltzTraP2 26.3.1", "known_error": "In our only tests with gaps over 1 eV in r²SCAN, on three oxides and TiCoSb, whose gaps reach 2.2 eV, it fell short of all 14 measured coefficients, typically by a third."}, "notes": ["BoltzTraP2 interpolated the bands from 305 k-points that symmetry leaves distinct, and misses further points near the edges by about 1 meV.", "Each mass is that of one parabolic band with as many electrons and the same conductivity or Seebeck coefficient.", "The values without an axis are for grains of all orientations side by side.", "While one sign of carrier conducts, the coefficient depends on how the relaxation time changes with energy, and not on its length. The second set of values has scattering in proportion to the density of states, which in doped crystals missed measurements by more, nearly always falling short, and sometimes had the wrong sign.", "Doping only moves the Fermi level in the static crystal's bands, which is crude at 10²¹ per cm³. Phonon drag and polarons are left out, and whether the crystal can be so doped or so heated isn't calculated.", "The remaining notes are on the crystal's structure and ground state.", "The gap in r²SCAN is typically 20 to 30% too narrow, by our tests."], "caution": "Some of these results are doubtful; see the notes after them.", "values": {"net_doping_per_cm3": [1e+18, 1e+19, 1e+20, 1e+21], "seebeck_coefficient_microvolt_per_K": {"300 K": [-305, -129, -35, null], "600 K": [-396, -208, -75, null], "900 K": [-460, -269, -126, null]}, "seebeck_coefficient_with_scattering_by_density_of_states_microvolt_per_K": {"300 K": [-255, -90, -15, null], "600 K": [-342, -156, -28, null], "900 K": [-394, -203, -46, null]}, "seebeck_coefficient_by_axis_microvolt_per_K": {"a": {"300 K": [-304, -129, -35, null], "600 K": [-396, -207, -74, null], "900 K": [-459, -267, -123, null]}, "c": {"300 K": [-305, -129, -36, null], "600 K": [-397, -209, -83, null], "900 K": [-466, -275, -141, null]}}, "conductivity_over_relaxation_time_1e18_per_ohm_m_s": {"300 K": [0.13, 1.2, 10, null], "600 K": [0.12, 1.1, 9.7, null], "900 K": [0.11, 1.1, 8.8, null]}, "conductivity_over_relaxation_time_by_axis_1e18_per_ohm_m_s": {"a": {"300 K": [0.15, 1.5, 12, null], "600 K": [0.14, 1.4, 12, null], "900 K": [0.13, 1.3, 11, null]}, "c": {"300 K": [0.071, 0.69, 5.7, null], "600 K": [0.067, 0.65, 5.6, null], "900 K": [0.062, 0.61, 5.3, null]}}, "fermi_level_above_the_conduction_band_bottom_eV": {"300 K": [-0.02, 0.06, 0.3, null], "600 K": [-0.11, 0.03, 0.29, null], "900 K": [-0.22, -0.02, 0.25, null]}, "conductivity_mass_in_electron_masses": {"300 K": [0.22, 0.23, 0.28, null], "600 K": [0.24, 0.25, 0.29, null], "900 K": [0.26, 0.27, 0.32, null]}, "seebeck_mass_in_electron_masses": {"300 K": [0.23, 0.23, 0.25, null], "600 K": [0.23, 0.24, 0.28, null], "900 K": [0.26, 0.26, 0.35, null]}, "highest_power_factor_over_relaxation_time_1e10_W_per_m_K2_s": {"300 K": 3.0, "600 K": 15, "900 K": 36}, "doping_at_that_power_factor_per_cm3": {"300 K": 3e+20, "600 K": 4e+20, "900 K": 5e+20}, "seebeck_coefficient_at_that_power_factor_microvolt_per_K": {"300 K": -37, "600 K": -78, "900 K": -110}, "with_a_coefficient_of_at_least_100_microvolt_per_K": {"highest_power_factor_over_relaxation_time_1e10_W_per_m_K2_s": {"300 K": 2.0, "600 K": 5.7}, "doping_at_that_power_factor_per_cm3": {"300 K": 9e+18, "600 K": 3e+19}, "seebeck_coefficient_at_that_power_factor_microvolt_per_K": {"300 K": -136, "600 K": -126}}, "gap_of_these_bands_eV": 3.11}, "structure": {"cell": {"a": 5.719, "c": 10.269}, "sites": [["Zn", "4d", 0, 0.5, 0.25], ["Si", "2a", 0, 0, 0], ["Se", "8i", 0.2429, 0.2429, 0.1135]], "relaxed_in": "r²SCAN", "starting_structure": "a calculated one, made by putting other elements into a structure from the Materials Project or the Crystallography Open Database and relaxing it with the learned potential PET-OMat"}, "ground_state": {"method": "r²SCAN", "program": "dft", "energy_above_hull_meV_per_atom": 12, "magnetic_order": "none"}, "notes_on_the_results": {"notes": ["The bands are r²SCAN's, corrected by a fit to HSE06's own levels at 42 k-points. Near the edges the fit misses a point that is left out of it by about 2 meV, on average.", "The bands have a gap of 3.11 eV, against a gap of 2.58 eV in r²SCAN with spin–orbit coupling.", "Within 0.3 eV of their bottom, the conduction bands have minima at Γ (one valley).", "A null Seebeck coefficient at one doping is where the Fermi level would lie over 0.5 eV beyond the gap, which wasn't calculated.", "The highest power factor is sought among the dopings of 10¹⁷ to 10²¹ per cm³ that give the coefficient the carriers' own sign, and leave the Fermi level within 0.5 eV of the gap. At 300, 600 and 900 K it is still rising at one of those limits. At 300 and 600 K its coefficient is under 100 μV/K in size, so the carriers' own conduction of heat would leave a poor thermoelectric."]}, "run_times": {"this_property": ["r²SCAN+SOC single point with band energies, 4 runs (7 atoms, 75 k-points): from 11 s (bands at 30 k-points) to 35 s (bands at 147 k-points) on 16 vCPUs (AMD EPYC), summing to 85 s.", "r²SCAN+SOC single point with band energies, 2 runs (7 atoms, 75 k-points): 14 s (bands at 3 k-points) and 17 s (bands at 6 k-points) on 4 vCPUs (AMD EPYC).", "Gaussian-process model of a hybrid's correction to the bands, 3 runs: 2 to 3 s each on 4 vCPUs (Intel Xeon), summing to 7 s.", "HSE06+SOC single point with band energies, 2 runs (7 atoms, 3×3×3 k-mesh, light settings): 60 s (bands at 20 k-points) and 69 s (bands at 16 k-points) on 16 vCPUs (AMD EPYC).", "BoltzTraP2, band interpolation and Boltzmann transport (7 atoms, 14 bands, 305 irreducible k-points): 13 s on 4 vCPUs (Intel Xeon).", "BoltzTraP2, band interpolation and search for valleys (7 atoms, 14 bands, 305 irreducible k-points): 11 s on 4 vCPUs (Intel Xeon).", "Together these used 61 vCPU-minutes."]}}